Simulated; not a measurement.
{"formula": "Na3P3O6N3H3·H2O", "space_group": "C2", "property": "relaxed structure and formation energy", "method": {"name": "r²SCAN", "program": "dft", "known_error": "On oxides and halides in our tests, it missed measured formation enthalpies by 0.07 eV per atom and volumes by 1% on average. Its competing phases and elements may have used any of our builds. Put on one zero, their energies agreed within 0.13 meV per atom in nine of ten, but about one magnetic run in fifty ended in another state."}, "notes": ["The hull is built from a list of measured and predicted phases of these elements, in the same method. Most of those were relaxed by a learned potential and then loosely by DFT, which in a few left the potential's cell as it was.", "The formation energy leaves out zero-point energy, which matters with so much hydrogen, and in our tests those of compounds rich in N–H bonds lay 0.06 to 0.19 eV per atom below their measured enthalpies.", "A label such as Na1 counts that element's sites, in the structure's order.", "Our list of phases has no other structure of this formula, so none was compared.", "The gap in r²SCAN is typically 20 to 30% too narrow, by our tests."], "values": {"formation_energy_eV_per_atom": -1.566, "energy_above_hull_meV_per_atom": 27, "cohesive_energy_eV_per_atom": 4.39, "band_gap_eV": 5.51, "gap_is_direct": false, "least_direct_gap_eV": 5.62, "density_g_per_cm3": 2.4, "volume_Å3_per_atom": 10.55, "magnetic_order": "none", "dimensions_of_bonding": 3, "is_polar": true, "nearest_neighbours_Å": {"O–H": 0.98, "N–H": 1.02, "P–O": 1.5, "Na–O": 2.27}, "neighbours": {"Na1": "6 O (2 at 2.36, 2 at 2.39 and 2 at 2.70 Å) [NaO₆ octahedron, uneven bonds, angles 77 to 109°]", "Na2": "6 O (2 at 2.38, 2 at 2.48 and 2 at 2.61 Å) [NaO₆ octahedron, angles 74 to 109°]", "Na3": "6 O at 2.27 to 2.60 Å [NaO₆ octahedron, uneven bonds, angles 80 to 106°]", "Na4": "6 O at 2.38 to 2.97 Å [1 more O at 3.41 Å]", "P1, P2 and P3": "2 O at 1.50 to 1.52 Å (119 to 120° apart) and 2 N at 1.68 to 1.69 Å", "O1": "2 H at 0.98 Å (105° apart) and 4 Na (2 at 2.41 and 2 at 2.97 Å, the nearest two 86° apart)", "O2": "2 H at 0.99 Å (106° apart) and 4 Na (2 at 2.60 and 2 at 2.68 Å)", "O3 and O7": "1 P at 1.50 to 1.52 Å and 2 Na at 2.27 to 2.61 Å", "O4": "1 P at 1.51 Å and 1 Na at 2.39 Å", "O5 and O6": "1 P at 1.50 to 1.51 Å and 3 Na at 2.32 to 2.48 Å", "O8": "1 P at 1.50 Å and 3 Na (1 at 2.37, 1 at 2.38 and 1 at 2.70 Å)", "N1, N2 and N3": "1 H at 1.02 to 1.03 Å and 2 P at 1.68 to 1.69 Å (P–N–P 124 to 125°)", "H1": "1 O at 0.99 Å, facing 1 O at 1.70 Å (O–H···O 178°)", "H2": "1 O at 0.98 Å, facing 1 O at 1.75 Å (O–H···O 165°)", "H3 and H4": "1 N at 1.02 to 1.03 Å, facing 1 O at 1.92 to 1.99 Å (N–H···O 168 to 170°)", "H5": "1 N at 1.02 Å, facing 1 O at 2.02 Å (N–H···O 174°)"}, "shortest_distances_of_other_pairs_Å": {"Na–N": 3.14, "Na–Na": 3.14, "Na–P": 3.31}, "lowest_mixture_of_other_formulas": [{"formula": "NaPO3NH3", "space_group": "P6_3", "share_of_atoms": 0.6, "formation_energy_eV_per_atom": -1.535, "structure_is_from": "the Materials Project"}, {"formula": "Na4P2O7", "space_group": "P2_12_12_1", "share_of_atoms": 0.248, "formation_energy_eV_per_atom": -2.422, "structure_is_from": "the Materials Project"}, {"formula": "PN2H", "space_group": "P2_12_12_1", "share_of_atoms": 0.152, "formation_energy_eV_per_atom": -0.476, "structure_is_from": "the Materials Project"}], "energy_above_that_mixture_meV_per_atom": 27}, "structure": {"cell": {"a": 9.814, "b": 12.214, "c": 7.627, "beta": 104.12}, "sites": [["Na", "2a", 0, 0, 0], ["Na", "2a", 0, 0.3001, 0], ["Na", "4c", 0.12, 0.1569, 0.3839], ["Na", "4c", 0.2244, 0.4468, 0.4306], ["P", "4c", 0.1386, 0.5338, 0.8076], ["P", "4c", 0.1451, 0.7758, 0.8291], ["P", "4c", 0.2293, 0.1463, 0.8431], ["O", "2b", 0, 0.3017, 0.5], ["O", "2b", 0, 0.9911, 0.5], ["O", "4c", 0.0186, 0.4523, 0.7657], ["O", "4c", 0.032, 0.8619, 0.792], ["O", "4c", 0.0787, 0.1488, 0.8541], ["O", "4c", 0.224, 0.2937, 0.2368], ["O", "4c", 0.2355, 0.6353, 0.3368], ["O", "4c", 0.2363, 0.0143, 0.2687], ["N", "4c", 0.0708, 0.6575, 0.7418], ["N", "4c", 0.192, 0.7593, 0.0551], ["N", "4c", 0.1916, 0.5385, 0.0345], ["H", "4c", 0.0101, 0.9427, 0.6059], ["H", "4c", 0.0226, 0.3506, 0.6052], ["H", "4c", 0.0368, 0.6585, 0.2972], ["H", "4c", 0.1246, 0.7958, 0.1207], ["H", "4c", 0.1168, 0.507, 0.0929]], "relaxed_in": "r²SCAN", "before_relaxation": {"source": "a measured one from the Crystallography Open Database", "space_group": "C2", "cell": {"a": 9.88, "b": 12.212, "c": 7.646, "beta": 104.39}, "sites": [["Na", "2a", 0, 0, 0], ["Na", "2a", 0, 0.3023, 0], ["Na", "4c", 0.1207, 0.1568, 0.3844], ["Na", "4c", 0.221, 0.4471, 0.428], ["P", "4c", 0.139, 0.5347, 0.8068], ["P", "4c", 0.1451, 0.776, 0.8285], ["P", "4c", 0.2289, 0.1469, 0.8451], ["O", "2b", 0, 0.2998, 0.5], ["O", "2b", 0, 0.9916, 0.5], ["O", "4c", 0.0215, 0.4517, 0.7658], ["O", "4c", 0.0343, 0.8619, 0.792], ["O", "4c", 0.0792, 0.1492, 0.8546], ["O", "4c", 0.2255, 0.2937, 0.2368], ["O", "4c", 0.2368, 0.635, 0.333], ["O", "4c", 0.2377, 0.0152, 0.2697], ["N", "4c", 0.071, 0.6582, 0.7427], ["N", "4c", 0.192, 0.7584, 0.0529], ["N", "4c", 0.1928, 0.5405, 0.03], ["H", "4c", 0.0152, 0.9539, 0.6015], ["H", "4c", 0.019, 0.3462, 0.6015], ["H", "4c", 0.0222, 0.6554, 0.301], ["H", "4c", 0.1484, 0.7915, 0.1222], ["H", "4c", 0.1512, 0.5251, 0.0826]]}}, "measured": ["The calculation began from the structure of COD 2006093 (Stock and Schnick, Acta Crystallographica C, 1997, doi:10.1107/S010827019601520X)."], "notes_on_the_results": {"notes": ["DFT reaches this structure both by itself and after a learned potential has taken the relaxation's first steps. No distortion of lower symmetry was looked for, except any that an order of spins or orbitals brings, so the crystal may be unstable against one.", "Through its 6 O, each Na shares a face with 0 to 1 Na, edges with 2 to 5 Na, and corners with 0 to 5 Na (Na–O–Na 107 to 162°) and 4 to 6 P. Through their 2 O and 2 N, P1 and P3 each share corners with 5 Na and 2 P (P–N–P 124 to 125°). Through its 2 O and 2 N, P2 shares corners with 4 Na and 2 P (P–N–P 124°).", "The formation energy is relative to bcc Na, black P (measured enthalpies usually start from red P or else from white P, which lies higher), O₂ molecules, N₂ molecules and H₂ molecules.", "The relaxed crystal is itself among the listed phases, one from the Materials Project, and the Materials Project or the COD lists a sample in its space group.", "No moments survive from a start with parallel spins.", "The band gap is indirect, from the zone-boundary point k = (0, 0, 0.5) to Γ. The least direct gap lies at Γ. Here k is in the reciprocal axes of the conventional cell."]}, "run_times": {"relaxation_and_ground_state": ["The learned potential PET-MAD, first guess at the structure, which DFT may not use (42 atoms): 21 s on 4 vCPUs (AMD EPYC).", "r²SCAN single point, 3 runs (42 atoms): from 17 s (3×3×3 k-mesh, spin-polarised) to 22 s (96 k-points) on 16 vCPUs (AMD EPYC), summing to 56 s.", "r²SCAN relaxation, 2 runs (42 atoms): 17 s (3×3×3 k-mesh, 5 steps) and 17 s (18 k-points, 8 steps) on 16 vCPUs (AMD EPYC).", "r²SCAN single point with band energies, 2 runs (42 atoms, 3×3×3 k-mesh): 18 s (bands at 27 k-points) and 42 s (bands at 81 k-points) on 16 vCPUs (AMD EPYC).", "Together these used 41 vCPU-minutes."]}}